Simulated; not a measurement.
{"formula": "Pu2MnSi2", "space_group": "C2/m", "property": "plasma frequency and Fermi velocity", "method": {"name": "r²SCAN", "program": "The DFT code and BoltzTraP2 26.3.1", "known_error": "In our tests on 28 metals, its plasma frequencies missed the measured ones by 13% in the median and were mostly too high, most of all in the magnets Fe and FeSn, at 1.7 and 2.6 times the measured."}, "notes": ["BoltzTraP2 interpolated the bands from 295 irreducible k-points. The sums over the Fermi surface are at 300 K, without spin–orbit coupling. The plasma frequency is Drude's, unscreened. All electrons are taken to have one mean free path λ, which isn't calculated. Correlations that make electrons heavier are left out.", "In reality an actinide's 5f bands are much changed by spin–orbit coupling and by correlation, which are left out, so these figures are only a rough guide wherever those bands reach the Fermi level.", "These are the figures of the magnetic order that is given, and can change much with that order.", "The remaining notes are on the crystal's structure and ground state.", "A partly filled 5f shell has several states in r²SCAN, and a calculation can end in one that is up to 0.1 eV per atom above the lowest, with another gap and another ranking of the magnetic orders. In our tests, r²SCAN's volumes for metals with moments on plutonium ran from 6% too small to 10% too large.", "The ground state's moments on plutonium are the spins alone, without the orbital moments that spin–orbit coupling brings. The real moments on plutonium, and their order, may be quite different, and in many such metals they vanish.", "DFT can miss strong correlation in the 5f bands of plutonium, so the real states at the Fermi level may be quite different.", "r²SCAN can give a metal moments that are too large, or that the real one lacks, and can choose the wrong order."], "caution": "The crystal's structure or ground state is in some doubt; see the notes after the results.", "values": {"plasma_frequency_eV": 1.76, "rms_fermi_velocity_1e5_m_per_s": 1.79, "resistivity_times_mean_free_path_1e-16_ohm_m2": 38.5, "lowest_plasma_frequency_eV": 1.32, "highest_plasma_frequency_eV": 2.03, "resistivity_times_mean_free_path_along_best_axis_1e-16_ohm_m2": 27.9, "resistivity_times_mean_free_path_along_worst_axis_1e-16_ohm_m2": 62.5, "spin_polarisation_of_current_percent": -66}, "structure": {"cell": {"a": 10.689, "b": 4.279, "c": 10.528, "beta": 122.39}, "sites": [["Pu", "4i", 0.0937, 0, 0.3988], ["Pu", "4i", 0.322, 0, 0.8117], ["Mn", "4i", 0.3551, 0, 0.1279], ["Si", "4i", 0.0712, 0, 0.9382], ["Si", "4i", 0.3787, 0, 0.3848]], "relaxed_in": "r²SCAN", "starting_structure": "a calculated one from the Alexandria database"}, "ground_state": {"method": "r²SCAN", "program": "dft", "energy_above_hull_meV_per_atom": 0, "magnetic_order": "ferrimagnetic", "kind_of_order_is_decided_in_this_method": false}, "notes_on_the_results": {"notes": ["The plasma frequency is 2.03 eV along b, 1.85 at 8° from a and 1.32 at 8° from the normal to the ab plane, with a root mean square of 1.76.", "The resistivity times λ is 27.9 × 10⁻¹⁶ Ω m² along b, 38.3 at 16° from a and 62.5 at 16° from the normal to the ab plane, with a harmonic mean of 38.5.", "The mean plasma frequency is 0.72 eV for the majority spin and 1.61 eV for the minority spin, which add in squares. In these sums the two spins have 0.59 and 0.16 states per eV and atom, with root-mean-square velocities of 0.83 and 3.51 × 10⁵ m/s. With one relaxation time, the current's spin polarisation is 66%, in favour of the minority spin.", "The remaining notes are on the crystal's structure and ground state.", "The magnetic order is undecided, since the lowest states are too close to rank with confidence."]}, "run_times": {"this_property": ["r²SCAN single point with band energies, 3 runs (10 atoms, 576 k-points, spin-polarised): from 59 s (bands at 124 k-points) to 1.8 min (bands at 320 k-points) on 16 vCPUs (AMD EPYC), summing to 4.1 min.", "BoltzTraP2, band interpolation and Boltzmann transport, 2 runs (10 atoms, 19 bands): 5 s (124 irreducible k-points) and 6 s (295 irreducible k-points) on 4 vCPUs (Intel Xeon).", "Together these used 66 vCPU-minutes."]}}